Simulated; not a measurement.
{"material": "amorphous SiO₂/largely crystalline HfO₂ with an oxide layer of 50% Gd and 50% Sm, at 3.6×10¹⁴ cations/cm²", "family": "thinner and thicker dipole layers between amorphous silica and largely crystalline hafnia", "design": {"dopant": "Sm", "codopant": "Gd", "share": 50, "cations": 4}, "added_cations_1e14_per_cm2": {"Gd": 1.81, "Sm": 1.81}, "method": "Learned potentials made this structure. NEP89 quenched the two films, and PET-MAD relaxed them, and then, with every mass set to 25 u, melted the middle of the stack at 5000 K, held it at 3200 K for 4.5 ps, cooled it to 1400 K in 9 ps and then to 100 K, and relaxed it. r²SCAN in VASP at 420 eV (PAW, Γ point, dipole correction) then relaxed it for up to 12 steps, towards 0.12 eV/Å. Atoms tagged 0 stayed where the potentials put them, and those tagged 2 moved as one body. A threshold shift is the vacuum step of a blank, which is the same stack with a layer of HfO₂, less this stack's. The learned potential is poor for open 4f shells, so it melted Y in place of Gd, and only the DFT relaxation tells the two apart. There Gd is trivalent, with its 4f electrons held in the core, so their levels are left out of the gap. The learned potential is poor for open 4f shells, so it melted Y in place of Sm, and only the DFT relaxation tells the two apart. There Sm is trivalent, with its 4f electrons held in the core, so their levels are left out of the gap. Our DFT code has no PAW file of Eu, Gd or Yb with 4f in the core, so VASP calculated these cells. The undoped ones are our DFT code's. The blank's layer has as many cations as this one. What HSE06 adds to the blank is taken from a blank with eight. No cell was tested for whether bonds still join the silica to the hafnia.", "check_against_measurements": "At this dose the method failed its check. With La, Al and Y, mean shifts from the blank were 0.165 V off, where predicting no shift gives 0.166, though the three came out in the measured order. From the stack with no layer, which wasn't the check's zero, they were 0.05 V off. The measured values were interpolated or scaled from other doses, and the other elements and quantities are unchecked at this one. Measured with Gd alone, in other stacks: about −0.35 V from a cap of unknown dose, though +0.11 V without the gate's silicon overlayer (Caraveo-Frescas et al., Applied Physics Letters, 2012). No measured shift was compared for Sm.", "limits": "There is no silicon channel, gate metal or fixed charge, and the layer was put at the interface by hand. The potentials have no explicit long-range electrostatics. PET-MAD's energies favour large dipoles more than r²SCAN's do, so it probably exaggerates differences between layers. The slab's free faces can set its gap. The melt's height is fixed by an assumed volume for each oxide, which the added thickness mostly repeats.", "note": "This is one small glass. Its step scatters from glass to glass by 0.6 to 1.2 V, depending on the layer, so only the mean of many is a prediction. A state's shares are of its weight inside VASP's PAW spheres, and another division would give other shares.", "caution": "Some of these results are doubtful; see the notes after them.", "zero_of_the_shifts": "The blank only adds HfO₂ to HfO₂, which should shift nothing, yet its vacuum step lies 0.21 ± 0.05 V from that of the stack with no layer, for an unknown cause. So the zero of these shifts is unsure by about that much, and those from the blank were mostly more negative than the measured ones.", "threshold_shift_of_all_cells_V": {"mean": -0.301, "standard_error": 0.076, "cells": 128, "mean_from_the_stack_with_no_layer": -0.088}, "r2SCAN": {"vacuum_step_hafnia_less_silica_eV": -1.681, "slab_gap_eV": 4.432, "highest_filled_state_shares": {"O": 0.93, "Si": 0.0, "Hf": 0.07, "Gd": 0.0, "Sm": 0.0}, "lowest_empty_state_shares": {"O": 0.14, "Si": 0.0, "Hf": 0.86, "Gd": 0.0, "Sm": 0.0}, "threshold_shift_V": 0.29, "largest_force_left_eV_per_angstrom": 0.429, "dopants": {"Gd": {"effective_coordination_number": 5.42, "oxygen_bond_angstrom": 2.323, "share_of_its_oxygens_on_Si": 0.64, "share_of_its_oxygens_on_Hf": 0.64}, "Sm": {"effective_coordination_number": 5.2, "oxygen_bond_angstrom": 2.3, "share_of_its_oxygens_on_Si": 0.73, "share_of_its_oxygens_on_Hf": 0.55}}, "Si_O_Si_bridges": 39, "oxygens_on_one_Si": 19, "O_O_bonds": 0}, "structure_from_the_learned_potentials": {"cell_angstrom": [10.5, 10.5, 28.0], "elements": "O O O O O O O O O O Si O O Si O Si O Si Si Si O O Si O Si Si O O O O O O O O O Si Si Si Si O O O O Si Si Si Si O O O O O O Si O Si Si Si O Si Si O O O Si O O O O O O O O O Hf O O Hf O O O O Hf Hf O Hf Hf O O O O O O O Hf Hf Hf O O O Hf O O O O Hf O O O O O Hf Hf O O O O Hf O O O Hf Hf O O Hf Hf O O O Hf O Hf O O Hf Hf O Hf O Hf O O O O Gd Gd O O O Sm O Sm O", "tags": "1111110101100110011011001100011111101000000011001010110101000101010000002122121222221111211211111221122111122212122222112121221122222111112122111111111111", "positions_angstrom": [[0.976, 4.448, 13.089], [8.41, 2.018, 18.036], [10.162, 9.955, 11.022], [1.566, 0.527, 9.718], [9.962, 4.473, 10.816], [9.452, 2.77, 13.098], [4.453, 9.65, 6.787], [9.581, 10.439, 19.138], [8.537, 1.467, 6.338], [8.756, 6.865, 10.684], [3.319, 7.809, 12.003], [7.376, 3.233, 5.025], [0.946, 4.693, 7.027], [2.387, 5.202, 13.424], [5.936, 0.19, 10.673], [6.876, 3.673, 8.949], [5.668, 2.308, 6.55], [3.657, 2.625, 12.416], [1.813, 2.05, 10.236], [7.638, 4.477, 6.066], [7.507, 4.662, 10.032], [6.986, 2.129, 9.422], [7.037, 1.801, 5.81], [3.736, 7.984, 8.846], [9.805, 0.988, 17.591], [0.102, 10.322, 9.503], [4.227, 7.091, 6.439], [0.634, 2.072, 6.619], [2.06, 8.692, 6.92], [10.443, 7.716, 12.463], [3.514, 4.213, 12.772], [4.038, 6.829, 10.887], [8.938, 5.621, 13.034], [0.784, 2.404, 11.448], [2.108, 8.921, 11.74], [10.15, 5.696, 7.051], [9.01, 7.017, 12.268], [1.544, 3.213, 7.356], [5.978, 0.838, 9.198], [6.539, 0.26, 5.434], [0.088, 8.867, 8.753], [5.784, 6.479, 8.416], [7.687, 3.846, 7.564], [4.573, 2.698, 7.676], [5.742, 7.538, 16.535], [5.01, 7.313, 9.642], [0.469, 8.68, 7.171], [9.09, 5.178, 5.926], [6.189, 8.089, 10.4], [5.279, 3.87, 8.591], [9.335, 7.359, 15.814], [10.352, 9.984, 6.395], [3.287, 2.347, 10.861], [0.547, 9.181, 12.192], [9.738, 0.863, 8.525], [10.42, 3.652, 12.129], [5.798, 6.813, 6.808], [8.947, 5.432, 10.001], [4.536, 1.378, 8.632], [9.944, 0.983, 6.925], [3.575, 8.362, 7.257], [8.328, 5.02, 17.096], [6.461, 5.6, 5.98], [2.71, 1.69, 13.366], [6.073, 9.755, 6.65], [7.844, 7.958, 12.962], [9.519, 5.755, 8.544], [6.605, 8.215, 6.498], [3.15, 3.108, 7.016], [6.627, 10.364, 8.066], [1.504, 2.949, 8.944], [10.481, 7.232, 6.654], [4.456, 1.174, 21.157], [2.279, 1.044, 15.706], [0.954, 7.895, 22.547], [0.951, 9.148, 20.964], [6.467, 7.797, 17.982], [6.202, 5.31, 21.446], [6.904, 4.148, 14.433], [0.956, 6.423, 21.159], [6.202, 3.935, 22.917], [7.95, 9.15, 20.964], [9.703, 5.312, 21.447], [4.455, 2.643, 22.548], [7.853, 10.06, 17.081], [1.144, 3.858, 18.843], [6.461, 1.011, 17.445], [9.762, 4.838, 19.258], [7.953, 6.426, 21.157], [6.026, 3.039, 17.832], [4.459, 0.681, 17.001], [0.956, 3.897, 20.967], [6.258, 4.977, 19.363], [4.024, 3.191, 15.335], [5.682, 3.98, 15.956], [0.76, 9.006, 18.846], [6.318, 9.262, 12.018], [2.705, 1.495, 22.974], [2.703, 3.936, 22.925], [9.601, 1.043, 15.894], [7.926, 3.939, 18.717], [9.698, 1.497, 22.974], [2.705, 6.747, 22.975], [5.987, 5.984, 16.036], [5.092, 2.065, 12.953], [4.154, 1.364, 14.93], [0.96, 4.985, 17.218], [6.203, 9.187, 22.922], [7.954, 1.178, 21.148], [4.453, 6.425, 21.155], [2.948, 2.646, 18.663], [9.701, 0.061, 21.448], [4.452, 4.037, 18.929], [6.202, 6.744, 22.974], [9.703, 6.746, 22.973], [4.459, 9.15, 20.962], [4.45, 3.898, 20.966], [2.703, 0.061, 21.447], [0.637, 10.279, 17.338], [6.415, 0.048, 19.243], [0.952, 1.173, 21.164], [2.736, 6.249, 16.764], [4.455, 7.894, 22.546], [9.461, 7.792, 18.78], [2.704, 9.188, 22.916], [7.953, 2.645, 22.543], [2.473, 0.932, 17.694], [4.137, 4.917, 17.221], [7.953, 3.902, 20.961], [6.208, 1.494, 22.971], [7.952, 7.895, 22.548], [9.702, 3.938, 22.918], [6.206, 0.058, 21.446], [2.451, 10.165, 19.234], [2.553, 6.7, 12.876], [9.898, 6.348, 17.415], [7.757, 9.014, 18.829], [4.124, 7.696, 16.608], [0.953, 2.646, 22.551], [6.278, 1.739, 15.468], [2.704, 5.308, 21.451], [9.698, 9.188, 22.919], [0.515, 2.095, 18.043], [1.317, 7.461, 17.682], [2.711, 5.142, 19.342], [8.51, 9.472, 14.954], [7.264, 2.227, 13.44], [2.468, 5.495, 15.008], [7.341, 0.023, 13.36], [0.214, 10.014, 13.558], [7.761, 6.195, 14.742], [6.599, 8.295, 15.373], [0.634, 1.467, 14.274], [4.536, 8.691, 12.674]]}, "structure_after_r2SCAN": {"cell_angstrom": [10.5, 10.5, 28.0], "elements": "O O O O O O O O O O Si O O Si O Si O Si Si Si O O Si O Si Si O O O O O O O O O Si Si Si Si O O O O Si Si Si Si O O O O O O Si O Si Si Si O Si Si O O O Si O O O O O O O O O Hf O O Hf O O O O Hf Hf O Hf Hf O O O O O O O Hf Hf Hf O O O Hf O O O O Hf O O O O O Hf Hf O O O O Hf O O O Hf Hf O O Hf Hf O O O Hf O Hf O O Hf Hf O Hf O Hf O O O O Gd Gd O O O Sm O Sm O", "tags": "1111110101100110011011001100011111101000000011001010110101000101010000002122121222221111211211111221122111122212122222112121221122222111112122111111111111", "positions_angstrom": [[0.744, 4.384, 13.14], [7.861, 1.852, 18.051], [10.02, 9.886, 11.011], [1.494, 0.514, 9.804], [9.928, 4.543, 10.794], [9.164, 2.784, 12.98], [4.453, 9.65, 6.787], [9.045, 10.119, 19.341], [8.537, 1.467, 6.338], [8.661, 6.916, 10.635], [3.153, 7.692, 11.96], [7.376, 3.233, 5.025], [0.946, 4.693, 7.027], [2.152, 5.138, 13.498], [5.88, 0.169, 10.663], [6.876, 3.673, 8.949], [5.668, 2.308, 6.55], [3.48, 2.563, 12.514], [1.707, 2.056, 10.264], [7.638, 4.477, 6.066], [7.474, 4.683, 10.022], [6.986, 2.126, 9.421], [7.037, 1.801, 5.81], [3.736, 7.984, 8.846], [9.128, 0.746, 17.438], [0.046, 10.3, 9.524], [4.227, 7.091, 6.439], [0.634, 2.072, 6.619], [2.06, 8.692, 6.92], [10.23, 7.631, 12.538], [3.298, 4.138, 12.907], [3.909, 6.722, 10.846], [8.624, 5.547, 12.925], [0.616, 2.402, 11.437], [1.905, 8.757, 11.683], [10.15, 5.696, 7.051], [8.794, 6.977, 12.236], [1.544, 3.213, 7.356], [5.978, 0.838, 9.198], [6.539, 0.26, 5.434], [0.088, 8.867, 8.753], [5.784, 6.479, 8.416], [7.687, 3.846, 7.564], [4.573, 2.698, 7.676], [5.216, 7.519, 16.454], [4.947, 7.242, 9.648], [0.469, 8.68, 7.171], [9.09, 5.178, 5.926], [6.09, 8.01, 10.459], [5.279, 3.87, 8.591], [8.866, 7.116, 15.864], [10.352, 9.984, 6.395], [3.159, 2.328, 10.944], [0.371, 9.072, 12.182], [9.738, 0.863, 8.525], [10.217, 3.65, 12.092], [5.798, 6.813, 6.808], [8.897, 5.476, 9.977], [4.536, 1.378, 8.632], [9.944, 0.983, 6.925], [3.575, 8.362, 7.257], [7.624, 4.846, 17.203], [6.461, 5.6, 5.98], [2.505, 1.626, 13.433], [6.073, 9.755, 6.65], [7.613, 7.915, 12.916], [9.519, 5.755, 8.544], [6.605, 8.215, 6.498], [3.15, 3.108, 7.016], [6.627, 10.364, 8.066], [1.504, 2.949, 8.944], [10.481, 7.232, 6.654], [3.85, 0.878, 21.177], [1.866, 0.89, 15.725], [0.347, 7.599, 22.567], [0.345, 8.853, 20.983], [6.001, 7.727, 17.88], [5.596, 5.014, 21.466], [6.563, 3.986, 14.63], [0.35, 6.127, 21.179], [5.596, 3.64, 22.936], [7.344, 8.855, 20.984], [9.097, 5.016, 21.466], [3.849, 2.347, 22.568], [7.696, 10.044, 17.21], [0.531, 3.588, 18.829], [5.939, 0.836, 17.497], [9.181, 4.568, 19.279], [7.347, 6.13, 21.176], [5.469, 2.808, 17.908], [3.944, 0.559, 17.106], [0.35, 3.602, 20.987], [5.646, 4.715, 19.42], [3.738, 3.1, 15.51], [5.326, 4.02, 16.135], [0.143, 8.795, 18.872], [6.128, 9.236, 12.009], [2.099, 1.2, 22.994], [2.097, 3.641, 22.945], [9.085, 1.006, 15.727], [7.33, 3.714, 18.8], [9.092, 1.201, 22.994], [2.099, 6.451, 22.994], [5.377, 5.984, 15.846], [4.891, 2.0, 13.078], [3.809, 1.277, 15.058], [0.406, 4.762, 17.236], [5.596, 8.891, 22.942], [7.348, 0.883, 21.168], [3.847, 6.13, 21.175], [2.334, 2.43, 18.592], [9.095, -0.235, 21.467], [3.831, 3.78, 18.961], [5.596, 6.448, 22.993], [9.097, 6.451, 22.992], [3.853, 8.854, 20.982], [3.844, 3.602, 20.985], [2.097, -0.235, 21.466], [-0.08, 10.024, 17.295], [5.893, -0.208, 19.247], [0.346, 0.878, 21.183], [2.258, 6.148, 16.862], [3.849, 7.599, 22.566], [8.899, 7.511, 18.814], [2.097, 8.892, 22.935], [7.347, 2.349, 22.563], [1.863, 0.709, 17.682], [3.728, 4.908, 17.381], [7.347, 3.607, 20.981], [5.602, 1.198, 22.991], [7.346, 7.599, 22.568], [9.096, 3.642, 22.938], [5.599, -0.238, 21.466], [1.821, 9.929, 19.215], [2.434, 6.593, 12.895], [9.335, 6.088, 17.457], [7.292, 8.833, 18.884], [3.587, 7.635, 16.607], [0.347, 2.351, 22.571], [5.888, 1.394, 15.551], [2.098, 5.013, 21.471], [9.092, 8.892, 22.939], [-0.078, 1.825, 17.988], [0.752, 7.247, 17.733], [2.095, 4.85, 19.381], [8.242, 9.371, 14.98], [7.062, 2.091, 13.618], [2.112, 5.436, 15.085], [7.136, -0.091, 13.388], [0.06, 9.916, 13.54], [7.283, 6.146, 14.593], [6.127, 8.338, 15.367], [0.316, 1.467, 14.176], [4.345, 8.621, 12.604]]}, "notes_on_the_results": {"known_limit": "Where our DFT code holds a lanthanide's 4f shell in the core, it uses pslibrary's PAW files with an added f projector. That projector was set by agreement with VASP, so a repeat in VASP isn't wholly independent. "}, "run_times": ["melt and quench of 2 cells with the learned potential PET-MAD, 64 runs (154 atoms): 2,703 to 4,880 s each on 4 vCPUs (AMD EPYC).", "r²SCAN relaxation in VASP, 128 runs (154 atoms): 825 to 3,685 s each on 16 vCPUs (AMD EPYC, Intel Xeon).", "HSE06 single point in VASP, 4 runs (154 atoms): 1,452 to 1,565 s each on 16 vCPUs (AMD EPYC)."]}